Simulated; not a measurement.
{"formula": "BN", "space_group": "F-43m", "property": "the electronic and static permittivities, Born charges and optical vibrations at Γ", "method": {"name": "the dielectric response, starting from the crystal as relaxed in HSE06+D3", "program": "our DFT code", "run_in": "HSE06+D3", "as_run": ["Our DFT code calculated the response to a field and the vibrations at Γ by perturbation theory in HSE06+D3, for the relaxed crystal."], "by_quantity": ["birefringence: HSE06+D3, of the electrons alone, at long wavelengths; in size", "refractive index: HSE06+D3, of the electrons alone, at long wavelengths"], "in_general": "Perturbation theory gives the electronic permittivity and, except in most magnets, the Born charges. Where it can't take the ground state's functional, another stands in. Harmonic vibrations give the ions' part. Against measurements, r²SCAN's electronic permittivity was typically 5% off (HSE06's 2%), at worst 31% high or 66% low, and the top frequency 3%. Across 120 crystals, r²SCAN's static permittivity was typically 4% off below 20, and 21% above. Our DFT code gives the electrons' response and force constants. A repeat uses VASP. Our own scripts take slopes where runs give only forces or Berry phases, impose symmetry and sum rules, find the modes, and apply Gonze and Lee's formulas."}, "notes": ["Our DFT code calculated the response to a field and the vibrations at Γ by perturbation theory in HSE06+D3, for the relaxed crystal."], "structure": {"cell": {"a": 3.58}, "sites": [["B", "4a", 0, 0, 0], ["N", "4c", 0.25, 0.25, 0.25]], "relaxed_in": "HSE06+D3", "starting_structure": "a measured one from the Crystallography Open Database"}, "values": {"electronic_permittivity": 4.38, "static_permittivity": 6.6, "refractive_index": 2.094, "birefringence": 0, "lowest_optical_vibration_at_Γ_in_cm⁻¹": 1100, "highest_vibration_at_Γ_without_the_longitudinal_shift_in_cm⁻¹": 1100, "highest_vibration_at_Γ_with_the_longitudinal_shift_in_cm⁻¹": 1348}, "notes_on_the_results": {"notes": ["Electronic permittivity ε∞, with the ions held: 4.38. Well below the gap and above the vibrations, the mean gives a refractive index of 2.094.", "Born charges in e, as means over directions: B +1.95, N −1.95.", "Static permittivity, with the ions free and the cell held: 6.59. The ions' part comes from the vibration at 1100 cm⁻¹, whose kinetic energy is 56% B and 44% N.", "Optical vibrations at Γ, without the longitudinal shift, in cm⁻¹: 1100* (×3). Those marked * are infrared-active. With the field that a long polar wave brings, the highest frequency in any direction is 1348 cm⁻¹."]}, "run_times": {"this_calculation": ["Our DFT code, HSE06+D3 DFPT Γ-point phonons with their ground state (2 atoms, 9×9×9 k-mesh): 9 s on 16 vCPUs (Intel Xeon).", "Our DFT code, HSE06 single point (2 atoms, 6×6×6 k-mesh): 2 s on 16 vCPUs (Intel Xeon).", "Our DFT code, HSE06 DFPT permittivity and Born charges with their ground state (2 atoms, 6×6×6 k-mesh, 6×6×6 k-mesh for the field's response in a reduced basis, 5×5×5 k-mesh for the exact exchange in that response): 8 s on 16 vCPUs (Intel Xeon).", "Together these used 5.1 vCPU-minutes."]}}